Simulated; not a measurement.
{"formula": "BaSrTi2O6", "space_group": "I4mm", "property": "orbital make-up of the electronic states", "method": {"name": "r²SCAN, with Löwdin's projections of the states", "program": "our DFT code", "known_error": "In our tests on 61 crystals, our DFT code and VASP agreed within 0.05 eV on a centre and 1 point on a share nine times in ten, but another choice of orbitals often changes a share by 10 to 60% of itself, and typically moves a centre by 0.1 eV, or by 0.3 for an early metal's d and 0.7 for a metal's p."}, "notes": ["Our DFT code projects the states on free atoms' orbitals, made orthogonal by Löwdin's method, and our own script averages over energy, so counts and shares are approximate.", "A shell's centre is the mean energy of the middle 80% of its filled states, over all its element's atoms, and its marks are the means around their 10% and 90% points. Its count includes its share of the bonds, so a formally empty shell has one too.", "What a shell has below the lowest energy that is counted, as in the 2s bands of N, O and F, is left out, so its count can be short.", "Energies are from the valence-band top, and states are counted down to −12 eV, or −17 for Ba 5p. A shell may have gaps between its marks, so its centre is a mean and needn't be a level. Weight in a distant band can pull a mark far out, and the centre too.", "The shares of the highest filled and the lowest empty state are means over any states that are degenerate with them. Those within 0.3 eV can differ, since a flatter band nearby can outweigh that state.", "The rest of the states lies in shells that aren't named, such as most elements' outer s, or in no orbital, as between the atoms. Most metals' empty p shells aren't projected on, so their neighbours' counts and shares take in part of that weight.", "The empty d shells of Ba and Sr are projected on for the shares, and not for the counts.", "The d shells of Ba and Sr are wide enough to take in part of the neighbours' states, so their weight in the filled states can be too high.", "These states are calculated without spin–orbit coupling, which would split Ba 5p.", "The remaining notes are on the crystal's structure and ground state.", "The gap in r²SCAN is typically 20 to 30% too narrow, by our tests."], "structure": {"cell": {"a": 5.574, "c": 8.021}, "sites": [["Ba", "2a", 0, 0, 0], ["Sr", "2a", 0, 0, 0.4944], ["Ti", "4b", 0, 0.5, 0.2428], ["O", "4b", 0, 0.5, 0.0125], ["O", "8c", 0.2489, 0.2489, 0.2593]], "relaxed_in": "r²SCAN", "starting_structure": "an ordered model of a disordered alloy, made by putting other elements into a structure from the Materials Project or the Crystallography Open Database and relaxing it with the learned potential PET-OMat"}, "values": {"filled_shells": {"Ba 5p": {"electrons_per_atom": 5.9, "centre_eV": -10.04, "lower_mark_eV": -10.3, "upper_mark_eV": -7.6}, "Ti 3d": {"electrons_per_atom": 2.0, "centre_eV": -3.2, "lower_mark_eV": -4.2, "upper_mark_eV": -1.7}, "O 2p": {"electrons_per_atom": 5.1, "centre_eV": -2.22, "lower_mark_eV": -4.0, "upper_mark_eV": -0.7}}, "shares_within_0.3_eV_of_the_valence_band_top_percent": {"O 2p": 97, "Sr 4d": 1, "Ba 5d": 1, "the rest": 1}, "shares_within_0.3_eV_of_the_conduction_band_bottom_percent": {"Ti 3d": 94, "O 2p": 3, "Ba 5d": 1, "Sr 4d": 1}, "shares_of_the_highest_filled_state_percent": {"O 2p": 99, "the rest": 1}, "shares_of_the_lowest_empty_state_percent": {"Ti 3d": 96, "Ba 5d": 2, "Sr 4d": 2}}, "ground_state": {"method": "r²SCAN", "program": "our DFT code", "energy_above_hull_meV_per_atom": 10, "magnetic_order": "none"}, "notes_on_the_results": {"notes": ["The highest energy at which Ba 5p holds most of the states is −9.65 eV, and the next band begins 5.00 eV above that."]}, "run_times": {"this_property": ["Our DFT code, r²SCAN single point with density of states, 2 runs (10 atoms, 6×6×6 k-mesh, 14×14×14 k-mesh for the density of states): 18 s each on 16 vCPUs (AMD EPYC).", "Of these, the runs added for the analysis of the shells (methods run: r²SCAN) used 4.8 vCPU-minutes.", "Of these, the runs added for the analysis of the band edges (methods run: r²SCAN) used 4.8 vCPU-minutes.", "A calculation may also rest on runs that weren't added for it."]}}